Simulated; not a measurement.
{"formula": "LiTaO3", "space_group": "Pnma", "property": "band gap's change with temperature", "method": {"name": "the non-adiabatic theory of Allen, Heine and Cardona, with r²SCAN's electrons and harmonic phonons from displaced atoms in a supercell", "program": "VASP 6.6.1, with our DFT code for the Born charges and the electronic permittivity; phonopy 4.13.0 to test the phonons; and our own scripts for the force constants", "known_error": "In our tests on tetrahedral group IV, III–V and II–VI semiconductors, 12 slopes near 300 K were typically 12% off measurement, mostly too gentle, and 15 zero-point shifts 40% off (most against the values in Miglio et al., arXiv:2011.12765), mostly too large in size, but other crystals may err far more: in LiH the method missed nearly all of the gap's measured fall from 0 to 300 K."}, "notes": ["The values leave out spin–orbit coupling.", "The remaining notes are on the crystal's structure and ground state.", "In a wide-gap oxide of Ti, V, Nb, Ta, Mo or W, the gap in r²SCAN is typically 0 to 15% below the measured edge of absorption, by our tests."], "values": {"slope_at_300_K_meV_per_K": null, "zero_point_shift_meV": null, "shift_at_300_K_meV": null}, "structure": {"cell": {"a": 5.076, "b": 8.499, "c": 4.702}, "sites": [["Li", "4a", 0, 0, 0], ["Ta", "4c", 0.0564, 0.25, 0.4431], ["O", "4c", 0.3917, 0.25, 0.6924], ["O", "8d", 0.2022, 0.6023, 0.7068]], "relaxed_in": "r²SCAN", "starting_structure": "a calculated one from the Materials Project"}, "ground_state": {"method": "r²SCAN", "program": "our DFT code", "energy_above_hull_meV_per_atom": 111, "band_gap_eV": 3.18, "band_gap_with_spin_orbit_eV": 3.18, "magnetic_order": "none"}, "notes_on_the_results": {"notes": ["No shift is given. In r²SCAN it has an imaginary phonon, of 12i meV, away from Γ, so there are no harmonic vibrations to average over. That phonon's wave vector is (0, 0, 0.5), in the reciprocal axes of the cell that is given. Anharmonicity, which is left out, may still hold a warm crystal in this structure.", "The remaining notes are on the crystal's structure and ground state.", "The crystal lies 111 meV per atom above another structure of this formula, a measured one (COD 2101846) in space group R3c."]}, "run_times": {"this_property": ["Our DFT code, r²SCAN single point (20 atoms, 48 k-points): 11 s on 4 vCPUs (AMD EPYC).", "Our DFT code, r²SCAN DFPT permittivity and Born charges with their ground state (20 atoms, 48 k-points, further k-points of its own for the field's response): 10 s on 16 vCPUs (AMD EPYC).", "The learned potential PET-OMAD, relaxation, and quasi-harmonic phonons in supercells (20-atom unit cell): 3.6 min on 4 vCPUs (Intel Xeon).", "The learned potential PET-MAD, relaxation, and quasi-harmonic phonons in supercells (20-atom unit cell): 4.7 min on 4 vCPUs (Intel Xeon)."]}}